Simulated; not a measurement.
{"formula": "C15H24Cl2FeN24O8", "space_group": "R3", "property": "relaxed structure and formation energy", "method": {"name": "r²SCAN+rVV10", "program": "dft", "known_error": "On molecular and organic crystals with hydrogen in our tests, none with a Hubbard U, it put 14 formation energies 0.1 eV per atom below their measured enthalpies, and made volumes 5% too small, on average. Its competing phases and elements may have used any of our builds. Put on one zero, their energies agreed within 0.13 meV per atom in nine of ten, but about one magnetic run in fifty ended in another state."}, "notes": ["The hull is built from a list of measured and predicted phases of these elements, in the same method. Most of those were relaxed by a learned potential and then loosely by DFT, which in a few left the potential's cell as it was.", "In our tests the cohesive energies of 22 transition metals missed by 0.4 eV per atom on average, and a compound carries its elements' errors in proportion.", "The formation energy leaves out zero-point energy, which matters with so much hydrogen.", "An organic compound can lie far above the hull and still keep, since its bonds change only over high barriers.", "The groups are judged by their atoms' distances, and leave out bonds to metals.", "A label such as C1 counts that element's sites, in the structure's order.", "Our list of phases has no other structure of this formula, so none was compared.", "The gap in r²SCAN+rVV10 is typically 20 to 30% too narrow, by our tests."], "caution": "Some of these results are doubtful; see the notes after them.", "structure": {"cell": {"a": 11.263, "c": 19.298}, "sites": [["Fe", "3a", 0, 0, 0.0047], ["C", "9b", 0.0405, 0.7534, 0.4824], ["C", "9b", 0.0531, 0.5412, 0.6085], ["C", "9b", 0.1395, 0.3631, 0.2019], ["C", "9b", 0.1336, 0.3836, 0.731], ["C", "9b", 0.1946, 0.1426, 0.51], ["O", "3a", 0, 0, 0.2542], ["O", "3a", 0, 0, 0.7781], ["O", "9b", 0.0307, 0.1341, 0.3547], ["O", "9b", 0.1312, 0.1089, 0.6776], ["N", "9b", 0.0014, 0.3775, 0.4484], ["N", "9b", 0.0172, 0.8658, 0.9474], ["N", "9b", 0.0559, 0.2791, 0.1444], ["N", "9b", 0.0742, 0.6845, 0.5362], ["N", "9b", 0.0812, 0.1898, 0.1148], ["N", "9b", 0.1053, 0.7557, 0.8929], ["N", "9b", 0.1446, 0.0068, 0.0634], ["N", "9b", 0.1932, 0.7411, 0.5678], ["H", "9b", 0.0122, 0.4992, 0.3626], ["H", "9b", 0.01, 0.4495, 0.6394], ["H", "9b", 0.0395, 0.5161, 0.9068], ["H", "9b", 0.0209, 0.6744, 0.1072], ["H", "9b", 0.0326, 0.5292, 0.13], ["H", "9b", 0.0845, 0.4109, 0.2238], ["H", "9b", 0.1364, 0.0725, 0.4681], ["H", "9b", 0.1261, 0.1239, 0.5538], ["Cl", "3a", 0, 0, 0.3286], ["Cl", "3a", 0, 0, 0.7036]], "relaxed_in": "r²SCAN+rVV10", "before_relaxation": {"source": "a measured one from the Crystallography Open Database", "space_group": "R3", "cell": {"a": 11.79, "c": 19.076}, "sites": [["Fe", "3a", 0, 0, 0], ["C", "9b", 0.0097, 0.7444, 0.4824], ["C", "9b", 0.0414, 0.5359, 0.6082], ["C", "9b", 0.1222, 0.3672, 0.2044], ["C", "9b", 0.139, 0.3719, 0.7296], ["C", "9b", 0.2004, 0.1272, 0.5133], ["O", "3a", 0, 0, 0.2532], ["O", "3a", 0, 0, 0.7824], ["O", "9b", 0.0374, 0.1291, 0.3546], ["O", "9b", 0.1303, 0.0882, 0.6838], ["N", "9b", 0.0172, 0.3957, 0.4469], ["N", "9b", 0.0244, 0.8544, 0.9396], ["N", "9b", 0.0388, 0.2864, 0.1466], ["N", "9b", 0.0434, 0.6745, 0.535], ["N", "9b", 0.0627, 0.1964, 0.1181], ["N", "9b", 0.1114, 0.7412, 0.8956], ["N", "9b", 0.163, 0.0225, 0.0667], ["N", "9b", 0.1639, 0.7289, 0.5611], ["H", "9b", 0.0064, 0.5019, 0.3646], ["H", "9b", 0.0152, 0.4621, 0.6359], ["H", "9b", 0.0226, 0.4834, 0.9064], ["H", "9b", 0.0566, 0.7051, 0.1111], ["H", "9b", 0.0594, 0.5769, 0.1297], ["H", "9b", 0.0825, 0.4135, 0.2259], ["H", "9b", 0.1447, 0.0644, 0.4782], ["H", "9b", 0.1452, 0.1191, 0.5528], ["Cl", "3a", 0, 0, 0.3293], ["Cl", "3a", 0, 0, 0.7084]]}}, "values": {"formation_energy_eV_per_atom": 0.019, "energy_above_hull_meV_per_atom": 527, "cohesive_energy_eV_per_atom": 4.27, "band_gap_eV": 2.71, "gap_is_direct": true, "least_direct_gap_eV": 2.71, "density_g_per_cm3": 1.87, "volume_Å3_per_atom": 9.55, "magnetic_order": "none", "covalent_groups_of_non_metals_per_formula_unit": {"C5H8N8": 3, "ClO4": 2}, "dimensions_of_bonding": 3, "is_polar": true, "nearest_neighbours_Å": {"C–H": 1.08, "N–N": 1.31, "C–N": 1.32, "O–Cl": 1.44, "Fe–N": 1.95}, "neighbours": {"Fe": "6 N (3 at 1.95 and 3 at 1.96 Å) [FeN₆ octahedron]", "C1 and C3": "2 H at 1.09 Å (108 to 109° apart), 1 N at 1.45 to 1.46 Å and 1 C at 1.52 to 1.53 Å (N–C–C 111°)", "C2 and C4": "1 H at 1.08 Å and 2 N at 1.32 to 1.35 Å (N–C–N 111°)", "C5": "2 H at 1.09 Å (109° apart) and 2 C at 1.52 and 1.53 Å (C–C–C 116°)", "O1, O2, O3 and O4": "1 Cl at 1.44 to 1.46 Å", "N1 and N6": "1 C at 1.32 Å and 1 N at 1.32 Å (C–N–N 102°)", "N2 and N7": "1 N at 1.32 Å, 1 C at 1.35 Å (N–N–C 107°) and 1 Fe at 1.95 to 1.96 Å", "N3 and N4": "2 N at 1.31 to 1.32 Å and 1 C at 1.45 to 1.46 Å", "N5 and N8": "2 N at 1.31 to 1.32 Å (105° apart)", "H1, H2, H3, H4, H5, H6, H7 and H8": "1 C at 1.08 to 1.09 Å", "Cl1 and Cl2": "4 O at 1.44 to 1.46 Å"}, "lowest_mixture_of_other_formulas": [{"formula": "NH4CH2O2N", "space_group": "Ibam", "share_of_atoms": 0.288, "formation_energy_eV_per_atom": -0.731, "structure_is_from": "the Materials Project"}, {"formula": "N2", "space_group": "P4_2/mnm", "share_of_atoms": 0.233, "formation_energy_eV_per_atom": -0.047, "structure_is_from": "the Materials Project"}, {"formula": "C", "share_of_atoms": 0.165}, {"formula": "NH4Cl", "space_group": "P-43m", "share_of_atoms": 0.162, "formation_energy_eV_per_atom": -0.706, "structure_is_from": "the Materials Project"}, {"formula": "NH4HCO3", "space_group": "Pccn", "share_of_atoms": 0.118, "formation_energy_eV_per_atom": -0.965, "structure_is_from": "the Materials Project"}, {"formula": "Fe2O3", "space_group": "R-3c", "share_of_atoms": 0.034, "formation_energy_eV_per_atom": -1.735, "structure_is_from": "the Materials Project"}], "energy_above_that_mixture_meV_per_atom": 527}, "measured": ["Measured at 90 K: a = 11.790 Å and c = 19.076 Å (Bronisz, Inorganic chemistry, 2007; COD 4339248). The relaxed volume is 7.7% smaller. In the measured cell, the relaxed fractional coordinates put the farthest atom 0.49 Å from its measured place. One Fe atom's 6 nearest N in the measured crystal lie at a mean of 2.20 Å, and in the relaxed one the same atoms lie at a mean of 1.96 Å. Either the calculation or the measurement may be at fault, since published coordinates are often much less sure than the cell."], "notes_on_the_results": {"notes": ["DFT reaches this structure both by itself and after a learned potential has taken the relaxation's first steps. No distortion of lower symmetry was looked for, except any that an order of spins or orbitals brings, so the crystal may be unstable against one.", "Its volume ends 8% smaller than in the measured structure from which it began.", "An atom of Fe has a shortest bond of 1.95 Å, against 2.20 in the starting structure. So it may have ended in a lower spin state than the real crystal's, and then the structure, moments and gap aren't the real one's.", "The formation energy is relative to ferromagnetic bcc Fe, graphite, O₂ molecules, N₂ molecules, H₂ molecules and Cl₂ molecules.", "This is the lowest state found from four collinear starts. With the two compared states relaxed and with the full k-points, the best magnetic state is ferrimagnetic, with moments of up to 3.5 μB, and lies 790 meV per Fe higher.", "The band gap is direct, at Γ. The valence bands are as high at the zone-boundary point k = (0.5, 0, 0.5), to within 0.01 eV. Here k is in the reciprocal axes of the conventional cell."]}, "run_times": {"relaxation_and_ground_state": ["The learned potential PET-OMat, first guess at the structure, which DFT may not use (74 atoms): 39 s on 4 vCPUs (AMD EPYC).", "r²SCAN+rVV10 single point, 10 runs: from 7 s (74 atoms, 9 k-points, light settings) to 4.9 min (148 atoms, 32 k-points, spin-polarised, light settings) on 16 vCPUs (AMD EPYC), summing to 20 min.", "r²SCAN+rVV10 relaxation, 10 runs: from 26 s (74 atoms, 4×4×4 k-mesh, 2 steps) to 28 min (148 atoms, 16 k-points, spin-polarised, 14 steps) on 16 vCPUs (AMD EPYC), summing to 1.8 h.", "r²SCAN+rVV10 single point, 12 runs (spin-polarised): from 50 s (74 atoms, 3×3×3 k-mesh, light settings) to 2.7 min (148 atoms, 25 k-points, light settings) on 16 vCPUs (AMD EPYC), summing to 22 min.", "r²SCAN+rVV10 relaxation, 3 runs (74 atoms, spin-polarised): from 8.2 min (162 k-points, 2 steps) to 9.6 min (4×4×4 k-mesh, 9 steps) on 16 vCPUs (AMD EPYC), summing to 27 min.", "r²SCAN+rVV10 single point with band energies, 2 runs (74 atoms, 3×3×3 k-mesh): 22 s (bands at 11 k-points) and 37 s (bands at 28 k-points) on 16 vCPUs (AMD EPYC).", "Together these used 47 vCPU-hours."]}}